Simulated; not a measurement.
{"formula": "SrZnNpO5", "space_group": "C2/c", "property": "refractive index and optical absorption", "method": {"name": "r²SCAN by independent particles, moved to HSE06's gap, without excitons, local fields, phonons or spin–orbit coupling", "program": "dft", "known_error": "We have no test on magnets, and in our tests on 54 other crystals with direct gaps over 1.2 eV, it missed the refractive index measured below the gap by 3% on average."}, "notes": ["In a magnet one shift for all transitions is crude, and those within an ion's own shell, which colour many such crystals, are missing. With Np, spin–orbit coupling could lower the edge by anything from almost nothing to about 1.2 eV, and no value from this spectrum is corrected for that. If p, d or f levels of Np form a band edge, spin–orbit coupling mixes them, which can brighten a weak or forbidden transition, though not one that parity forbids, and can shrink the spread between polarisations. r²SCAN misplaces the f levels of Np, so the transitions from or to them are unreliable.", "Spin–orbit coupling, which is left out, splits a partly filled f shell, and may change the gap and this spectrum markedly.", "The onsets share the error of HSE06's gap. We have no test on such magnets, and in our tests on four magnetic dioxides of actinides HSE06 missed the measured gap by 0.3 eV on average.", "The remaining notes are on the crystal's structure and ground state.", "A partly filled 5f shell has several states in r²SCAN, and a calculation can end in one that is up to 0.1 eV per atom above the lowest, with another gap and another ranking of the magnetic orders.", "The ground state's moments on neptunium are the spins alone, without the orbital moments that spin–orbit coupling brings. The real moments on neptunium, and their order, may be quite different, or they may vanish.", "r²SCAN puts the filled 5f levels of neptunium too high and the empty ones too low, so the real gap may be much wider than r²SCAN's, as it was by 1.5 to 2 eV in our tests of three dioxides.", "With spin–orbit coupling a gap in r²SCAN is usually too narrow, so it needn't be nearer the real one than the gap without.", "r²SCAN can choose the wrong magnetic order, or give one to a crystal that really has none."], "caution": "The crystal's structure or ground state is in some doubt; see the notes after the results.", "values": {"refractive_index_at_long_wavelengths": 1.99, "electronic_permittivity": 3.98, "refractive_index_at_589_nm": 2.05, "refractive_index_at_589_nm_by_polarisation": {"at 9° from c": 2.01, "along b": 2.05, "nearly perpendicular to the bc plane": 2.08}, "birefringence_at_long_wavelengths": 0.076, "birefringence_at_589_nm": 0.075, "abbe_number": 24, "onset_of_direct_absorption_at_1_per_μm_eV": 4.35, "onset_above_band_gap_eV": 0.7, "onset_of_direct_absorption_at_10_per_μm_eV": 4.49, "direct_absorption_at_589_nm_per_μm": 0, "efficiency_of_an_ideal_solar_cell_0.5_μm_thick_by_direct_absorption_percent": 0.1}, "structure": {"cell": {"a": 7.09, "b": 9.562, "c": 7.944, "beta": 115.13}, "sites": [["Sr", "4e", 0, 0.3301, 0.25], ["Zn", "4e", 0, 0.6911, 0.25], ["Np", "4a", 0, 0, 0], ["O", "4e", 0, 0.0729, 0.25], ["O", "8f", 0.0983, 0.2012, 0.5967], ["O", "8f", 0.1997, 0.4484, 0.9099]], "relaxed_in": "r²SCAN", "starting_structure": "a calculated one from the Alexandria database"}, "ground_state": {"method": "r²SCAN", "program": "dft", "energy_above_hull_meV_per_atom": 53, "magnetic_order": "antiferromagnetic"}, "notes_on_the_results": {"notes": ["Every transition is moved up by 1.70 eV, which makes the least direct gap 3.65 eV, as in HSE06. That is also its band gap.", "The transition across r²SCAN's least direct gap is forbidden or nearly so: its Kane energy 2|p|²/m is under 0.01 eV. The first transition at that point whose mean Kane energy is 1 eV or more lies 2.88 eV higher.", "Direct absorption that is under 1 per μm, but can still matter in a thick piece, begins at the least direct gap of 3.65 eV.", "Some polarisation reaches 1 per μm at 4.08 eV, and at 4.37 eV all of them do, a spread of 0.29 eV. The first polarisation lies along c and the last at 37° from a, 79° apart. In between, the strongest absorption falls back to 0.71 per μm, at 4.30 eV.", "Up to 11 eV, the mean ε₂, smoothed by 0.1 eV, has peaks of 3.4 at 5.2 eV and 4.6 at 7.1 eV.", "The remaining notes are on the crystal's structure and ground state.", "The ground state's band edges weren't searched for again with spin–orbit coupling, so its gap with that may be too wide."]}, "run_times": {"this_property": ["HSE06 single point with band energies (32 atoms, 20 k-points, bands at 7 k-points, spin-polarised): 26 min on 16 vCPUs (Intel Xeon).", "HSE06 single point with band energies (32 atoms, 20 k-points, bands at 7 k-points, spin-polarised): 11 min on 32 vCPUs (Intel Xeon).", "PBEsol+U single point, 2 runs (32 atoms, 6 k-points, spin-polarised): 32 to 38 s each on 4 vCPUs (Intel Xeon).", "PBEsol+U search for the lowest filling of the orbitals (32 atoms, 6 k-points, spin-polarised, light settings): 35 s on 4 vCPUs (Intel Xeon).", "r²SCAN single point with independent-particle optics, 2 runs (32 atoms, 80 k-points, spin-polarised): 52 s (1 k-point for the optics, 115 empty bands) and 54 min (170 empty bands, k·p interpolation between the k-points) on 16 vCPUs.", "Together these used 28 vCPU-hours."]}}